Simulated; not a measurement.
{"formula": "K4CePu3O12", "space_group": "C2/m", "property": "electric field gradients and quadrupole couplings", "method": {"name": "r²SCAN+U (U = 1 eV on Ce and 1 eV on Pu)", "program": "dft", "known_error": "In our tests on 74 crystals, none a known magnet or with a U, 83 quadrupole couplings lay typically 10% from the measured ones, but small ones can be far off, and in four salts with nearly degenerate d orbitals Fe's Mössbauer splittings were mostly 1.6 to 3 times too large."}, "notes": ["The gradients are for atoms at rest. Vzz is the tensor's principal value of largest size. A coupling is the size of eQVzz/h, for the isotope's tabulated quadrupole moment Q (Stone, IAEA, INDC(NDS)-0833, 2021). A site's number counts its element's sites in the structure's order.", "Spin–orbit coupling is left out, which can move the gradients at and beside Ce and Pu. In our tests it moved some heavy elements' by next to nothing, and Bi's in Bi₂Se₃ by over half.", "The gradients are those of the magnetic state, whose order, uneven filling of the orbitals or slight distortion can give a site a gradient or an asymmetry that the structure's symmetry forbids. Where it makes a site's atoms differ, the largest is given. An NQR line leaves out the hyperfine field of that order, which would split it.", "The remaining notes are on the crystal's structure and ground state.", "In our tests on UO₂, CeO₂ and CeF₃, the gap in r²SCAN+U was about 1 to 3 eV too narrow (against the measured gaps in Chen and Kaltsoyannis, J. Phys. Chem. C 126, 11426, 2022; Lukens et al., Chemical Science, 2023; and Itoh et al., Journal of Luminescence, 2009).", "With spin–orbit coupling a gap in r²SCAN+U is usually too narrow, so it needn't be nearer the real one than the gap without.", "r²SCAN+U can choose the wrong magnetic order, or give one to a crystal that really has none.", "With a U, an order of the f orbitals can distort a crystal far more than it really does."], "caution": "The crystal's structure or ground state is in some doubt; see the notes after the results.", "structure": {"cell": {"a": 8.566, "b": 12.105, "c": 7.411, "beta": 125.16}, "sites": [["K", "2a", 0, 0, 0], ["K", "2b", 0, 0.5, 0], ["K", "4f", 0.25, 0.25, 0.5], ["Ce", "2c", 0, 0, 0.5], ["Pu", "2d", 0, 0.5, 0.5], ["Pu", "4e", 0.25, 0.25, 0], ["O", "4g", 0, 0.2474, 0], ["O", "4i", 0.266, 0, 0.4916], ["O", "8j", 0.1211, 0.377, 0.7469], ["O", "8j", 0.1307, 0.1279, 0.7555]], "relaxed_in": "r²SCAN+U (U = 1 eV on Ce and 1 eV on Pu)", "starting_structure": "a calculated one from the Alexandria database"}, "values": {"sites": {"K1": {"Vzz_1e21_V_per_m2": 0.53, "asymmetry": 0.16, "Vzz_axis": "at 44° to its shortest bond (to O)", "isotope": "39K", "quadrupole_coupling_size_MHz": 0.776, "highest_NQR_line_MHz": 0.39}, "K2": {"Vzz_1e21_V_per_m2": 0.69, "asymmetry": 0.51, "Vzz_axis": "at 74° to its shortest bond (to O)", "isotope": "39K", "quadrupole_coupling_size_MHz": 1.01, "highest_NQR_line_MHz": 0.525}, "K3": {"Vzz_1e21_V_per_m2": 0.54, "asymmetry": 0.13, "Vzz_axis": "at 50° to its shortest bond (to O)", "isotope": "39K", "quadrupole_coupling_size_MHz": 0.793, "highest_NQR_line_MHz": 0.397}, "Ce": {"Vzz_1e21_V_per_m2": null}, "Pu1": {"Vzz_1e21_V_per_m2": null}, "Pu2": {"Vzz_1e21_V_per_m2": null}, "O1": {"Vzz_1e21_V_per_m2": 5.1, "asymmetry": 0.0, "isotope": "17O", "quadrupole_coupling_size_MHz": 3.16, "highest_NQR_line_MHz": 0.947}, "O2": {"Vzz_1e21_V_per_m2": 4.78, "asymmetry": 0.14, "isotope": "17O", "quadrupole_coupling_size_MHz": 2.96, "highest_NQR_line_MHz": 0.885}, "O3": {"Vzz_1e21_V_per_m2": 5.23, "asymmetry": 0.47, "isotope": "17O", "quadrupole_coupling_size_MHz": 3.23, "highest_NQR_line_MHz": 0.933}, "O4": {"Vzz_1e21_V_per_m2": 3.3, "asymmetry": 0.15, "isotope": "17O", "quadrupole_coupling_size_MHz": 2.04, "highest_NQR_line_MHz": 0.61}}}, "ground_state": {"method": "r²SCAN+U", "program": "dft", "energy_above_hull_meV_per_atom": 47, "magnetic_order": "antiferromagnetic"}, "notes_on_the_results": {"notes": ["In 10²¹ V/m², Vzz comes out as +12.2 (asymmetry 0.02) at Ce, +22.7 (asymmetry 0.07) at Pu1 and +4.79 (asymmetry 0.77) at Pu2. That isn't given as a value, since the f shell may be partly filled, and this calculation can't be relied on for which of its orbitals are filled.", "The remaining notes are on the crystal's structure and ground state.", "The crystal's relaxation began in space group Im-3m with 20 atoms in the primitive cell, and didn't keep that symmetry.", "The ground state's moments on plutonium are the spins alone, without the orbital moments that spin–orbit coupling brings. The real moments on plutonium, and their order, may be quite different, or they may vanish.", "The electrons with a U may settle in several states, and this is the lowest that a search found in this cell.", "The ground state's band edges weren't searched for again with spin–orbit coupling, so its gap with that may be too wide."]}, "run_times": {"this_property": ["r²SCAN+U single point with electric field gradients (40 atoms, 54 k-points, spin-polarised): 2.3 min on 16 vCPUs (Intel Xeon)."]}}